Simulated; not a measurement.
{"formula": "Sc2ZrCo9", "space_group": "R-3m", "property": "plasma frequency and Fermi velocity", "method": {"name": "r²SCAN", "program": "The DFT code and BoltzTraP2 26.3.1", "known_error": "In our tests on 28 metals, its plasma frequencies missed the measured ones by 13% in the median and were mostly too high, most of all in the magnets Fe and FeSn, at 1.7 and 2.6 times the measured."}, "notes": ["BoltzTraP2 interpolated the bands from 1030 irreducible k-points. The sums over the Fermi surface are at 300 K, without spin–orbit coupling. The plasma frequency is Drude's, unscreened. All electrons are taken to have one mean free path λ, which isn't calculated. Correlations that make electrons heavier are left out.", "These are the figures of the magnetic order that is given, and can change much with that order.", "The remaining notes are on the crystal's structure and ground state.", "r²SCAN puts the magnetic metals Cr, Fe and Co too low in energy beside many of their compounds, so one that has been made can seem unstable, most of all where that element is among its competing phases.", "r²SCAN can give a metal moments that are too large, or that the real one lacks, and can choose the wrong order."], "structure": {"cell": {"a": 4.83, "c": 23.577}, "sites": [["Sc", "6c", 0, 0, 0.1419], ["Zr", "3a", 0, 0, 0], ["Co", "3b", 0, 0, 0.5], ["Co", "6c", 0, 0, 0.3337], ["Co", "18h", 0.1654, 0.8346, 0.2501]], "relaxed_in": "r²SCAN", "starting_structure": "a calculated one from the Alexandria database"}, "values": {"plasma_frequency_eV": 3.19, "rms_fermi_velocity_1e5_m_per_s": 2.22, "resistivity_times_mean_free_path_1e-16_ohm_m2": 13.8, "lowest_plasma_frequency_eV": 2.95, "highest_plasma_frequency_eV": 3.64, "resistivity_times_mean_free_path_along_best_axis_1e-16_ohm_m2": 11.9, "resistivity_times_mean_free_path_along_worst_axis_1e-16_ohm_m2": 15.0, "spin_polarisation_of_current_percent": 57}, "ground_state": {"method": "r²SCAN", "program": "dft", "energy_above_hull_meV_per_atom": 29, "magnetic_order": "ferromagnetic"}, "notes_on_the_results": {"notes": ["The plasma frequency is 2.95 eV in the ab plane and 3.64 along c, with a root mean square of 3.19.", "The resistivity times λ is 15.0 × 10⁻¹⁶ Ω m² in the ab plane and 11.9 along c, with a harmonic mean of 13.8.", "The mean plasma frequency is 2.83 eV for the majority spin and 1.48 eV for the minority spin, which add in squares. In these sums the two spins have 0.24 and 0.81 states per eV and atom, with root-mean-square velocities of 4.11 and 1.17 × 10⁵ m/s. With one relaxation time, the current's spin polarisation is 57%, in favour of the majority spin."]}, "run_times": {"this_property": ["r²SCAN single point with band energies, 10 runs (12 atoms, 500 k-points, spin-polarised): from 19 s (bands at 58 k-points) to 46 s (bands at 320 k-points) on 16 vCPUs, summing to 5.4 min.", "BoltzTraP2, band interpolation and Boltzmann transport, 4 runs (12 atoms, 23 bands): from 6 s (58 irreducible k-points) to 14 s (1,030 irreducible k-points) on 4 vCPUs (Intel Xeon), summing to 35 s.", "Together these used 89 vCPU-minutes."]}}